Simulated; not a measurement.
{"material": "Fm-3m VH₂(110) on I-42m V₃S(101)", "family": "joints between two conductors", "design": {"substrate": "V3S", "film": "VH2", "fit": 1}, "method": "One abrupt interface between two stoichiometric slabs in vacuum, at 0 K, with the film strained to the substrate. Indices are on the axes of each space group's standard setting. Each crystal was relaxed beforehand in r²SCAN+rVV10 in VASP. The learned potential PET-MAD ranked its faces and endings, and with D3 chose the arrangement, and but for magnetic metals and some other magnets set the film's thinning and inner displacements and each slab's far face, which DFT holds as they are. r²SCAN+rVV10 in our DFT code (PAW, 480 eV, dipole correction) relaxed up to 6 Å on each side of the interface, and the same atoms of each slab alone, for up to three pairs of endings. The values are those of the pair with the highest work of separation less the cost of its two cuts, which is the potential's less what the bare slabs gain in DFT.", "check_against_measurements": {"summary": "The works were compared with published values for 30 pairs. The 6 pairs of solid elements, whose values rest on estimated surface energies, were 0.27 J/m² off (root mean square), but the 24 of a metal on a carbide, nitride or boride, mostly measured as liquid drops and then raised by 28% (the median by which the solid metals' calculated surface energies exceed their liquids' measured surface tensions), were 1.3 J/m² too high on average, and their differences hardly beat predicting none (1.15 against 1.26 J/m²). The work functions of 41 faces, nearly all of elements, were 0.31 eV off, and 0.11 eV too low on average. Works between other compounds, and the distance, are unchecked. About a fifth of the library was added after this comparison: most of its magnets, ordered alloys and semimetals, every crystal of over 24 atoms, and those with Pr, Nd or a noble gas.", "properties": {"work of separation": {"bar": "missed, with an error in a change of 1.18 J/m², against a bar of 0.45 and 1.44 for predicting no change", "least_change_taken_as_resolved": "1.45 J/m²"}, "contact potential": {"bar": "missed, with an error in a change of 0.41 eV, against a bar of 0.30 and 0.82 for predicting no change", "least_change_taken_as_resolved": "0.45 eV"}}}, "warnings": ["VH₂ is taken to have no magnetic order, and so has no spin here, whether or not r²SCAN would give it a moment.", "Nothing tests how far the two crystals would react in time, or whether this interface could be grown. Other faces, endings or oxygen contents can give very different values."], "substrate": {"formula": "V3S", "space_group": "I-42m", "lattice_lengths_A": [9.382, 9.382, 4.521], "face": "(101)", "cells_in_the_ending": 1, "outer_planes_before_relaxing": "V₂, VS₂ at 0.6 Å, V at 0.9 Å, V₂ at 1.3 Å", "on_the_relaxed_bare_face": "each element's outermost atom lies at a depth of 0.0 Å for V and 0.1 Å for S", "bare_work_function_eV": 3.95}, "film": {"formula": "VH2", "space_group": "Fm-3m", "lattice_lengths_A": [4.182, 4.182, 4.182], "face": "(110)", "cells_in_the_ending": 1, "outer_planes_before_relaxing": "VH₂, VH₂ at 1.5 Å, VH₂ at 3.0 Å", "on_the_relaxed_bare_face": "each element's outermost atom lies at a depth of 0.0 Å for H and 0.4 Å for V", "note": "The lattice lengths are the unstrained crystal's, and the bare levels the strained film's.", "bare_work_function_eV": 3.76}, "fit": "8 cells of VH₂(110) on 2 of V₃S(101), with [1-11] along [1-1-1], in 97.7 Å² and 264 atoms; the film is strained by +3.6% and −4.7% in the plane and +0.7% along its normal", "values": {"work_of_separation_J_per_m2": 3.4, "shortest_distance_across_A": 1.75, "contact_potential_eV": -0.2}, "standard_errors": {}, "definitions": {"work_of_separation_J_per_m2": "The energy to part the interface into two relaxed slabs, with the film still strained.", "shortest_distance_across_A": "The shortest distance between an atom of the substrate and one of the film.", "contact_potential_eV": "The film's work function less the substrate's, on the bare faces that join."}, "search": ["the learned potential PET-MAD, with D3's dispersion, relaxed 32 placings of 2 pairs of endings, and has a work of separation of 3.90 J/m² for this one", "V₃S ends, before relaxing and in one cell of its face, in V₂, VS₂ at 0.6 Å, V at 0.9 Å, V₂ at 1.3 Å", "VH₂ ends, before relaxing and in one cell of its face, in VH₂, VH₂ at 1.5 Å, VH₂ at 3.0 Å"], "other_endings": ["in the same DFT with V₃S ending in VS, V₃ at 0.8 Å, V at 1.1 Å, VS at 1.6 Å, which ranks 0.20 J/m² behind: contact potential −0.45 eV and work of separation 3.20 J/m², with a bare work function of 4.21 eV for V₃S and H–V nearest across (its joined cell's furthest atom, of V, moved 1.65 Å; less sure, for a rearranged joined cell)"], "bonding": "shortest distance across 1.75 Å (H–V, the film's atom first); contacts within 1.17 times their covalent radii and 0.7 Å of both atoms' shortest: H–V 14.3 per nm² at 1.75–2.04 Å, V–S 4.1 per nm² at 2.30–2.61 Å, V–V 6.1 per nm² at 2.42–2.91 Å", "structure": {"cell_A": [[7.009, 0.0, 0.0], [1.458, 13.942, 0.0], [0.0, 0.0, 35.84]], "symbols": "S V V V V V V S V V V S S V V V S V V V V V V S V V V S S V V V S V V V V V V S V V V S S V V V S V V V V V V S V V V S S V V V S V V V V V V S V V V S S V V V S V V V V V V S V V V S S V V V V H H V H H V H H V H H V H H V H H V H H V H H V H H V H H V H H V H H V H H V H H V H H V H H V H H V H H V H H V H H V H H V H H V H H V H H V H H V H H V H H V H H V H H V H H V H H V H H V H H V H H V H H V H H V H H V H H V H H V H H V H H V H H V H H V H H V H H V H H V H H V H H V H H V H H V H H V H H V H H V H H V H H V H H", "substrate_atoms": 96, "positions_from_the_learned_potential_A": [[7.24, 6.13, 6.89], [5.98, 4.01, 7.43], [5.1, 7.08, 7.8], [6.69, 1.54, 7.82], [2.33, 6.42, 8.0], [1.52, 4.01, 7.99], [4.14, 2.6, 8.41], [1.96, 1.72, 8.34], [4.07, 4.85, 9.11], [6.66, 5.98, 9.21], [6.54, 3.35, 9.65], [5.5, 1.27, 9.79], [1.87, 5.29, 9.89], [3.3, 0.55, 9.99], [0.75, 0.68, 10.32], [2.14, 3.05, 10.43], [5.53, 4.92, 11.0], [4.43, 2.83, 11.22], [3.36, 5.51, 11.63], [5.17, 0.17, 11.84], [0.71, 5.13, 11.86], [7.04, 2.57, 12.02], [2.57, 1.16, 12.42], [0.38, 0.34, 12.68], [2.57, 3.47, 13.16], [5.14, 4.61, 13.31], [5.02, 1.98, 13.66], [4.72, 6.89, 13.84], [7.42, 3.98, 13.86], [2.55, 6.08, 14.02], [6.95, 6.26, 14.4], [0.61, 1.74, 14.57], [3.98, 3.48, 15.09], [2.83, 1.42, 15.3], [1.85, 4.17, 15.75], [4.38, 5.8, 15.88], [6.19, 3.76, 15.82], [5.3, 1.25, 16.13], [1.76, 6.84, 16.52], [6.76, 5.82, 16.61], [0.95, 2.06, 17.17], [3.5, 3.04, 17.53], [3.09, 0.54, 17.81], [3.06, 5.36, 17.68], [5.85, 2.79, 17.87], [0.97, 4.51, 18.28], [5.32, 5.11, 18.22], [6.13, 0.46, 18.51], [7.97, 13.1, 6.89], [6.71, 10.98, 7.43], [4.37, 0.11, 7.8], [7.42, 8.51, 7.82], [3.06, 13.39, 8.0], [2.25, 10.98, 7.99], [4.87, 9.57, 8.41], [2.69, 8.69, 8.34], [4.8, 11.83, 9.11], [7.39, 12.95, 9.21], [7.27, 10.32, 9.65], [6.23, 8.24, 9.79], [2.6, 12.26, 9.89], [4.03, 7.52, 9.99], [1.48, 7.65, 10.32], [2.87, 10.02, 10.43], [6.26, 11.89, 11.0], [5.16, 9.8, 11.22], [4.09, 12.48, 11.63], [5.9, 7.14, 11.84], [1.44, 12.1, 11.86], [7.77, 9.54, 12.02], [3.3, 8.13, 12.42], [1.11, 7.31, 12.68], [3.3, 10.44, 13.16], [5.88, 11.58, 13.29], [5.79, 8.94, 13.64], [5.4, 13.85, 13.84], [8.15, 10.97, 13.87], [3.21, 13.04, 14.02], [7.63, 13.23, 14.47], [1.38, 8.71, 14.56], [4.75, 10.44, 15.03], [3.6, 8.39, 15.32], [2.6, 11.07, 15.69], [5.02, 12.68, 15.82], [6.92, 10.73, 15.8], [6.07, 8.17, 16.02], [2.34, 13.7, 16.45], [7.11, 12.96, 16.76], [1.76, 8.98, 17.29], [4.4, 9.98, 17.32], [3.74, 7.7, 18.2], [3.67, 12.23, 17.71], [6.68, 9.73, 17.9], [1.49, 11.51, 17.98], [5.88, 11.89, 18.48], [6.54, 7.34, 18.27], [1.84, 1.82, 28.51], [1.14, 3.56, 28.95], [2.08, 5.38, 28.9], [1.36, 4.57, 27.42], [3.14, 4.48, 27.28], [2.07, 2.92, 27.23], [1.54, 1.94, 25.82], [0.88, 3.68, 25.85], [1.85, 5.44, 25.84], [1.35, 4.56, 24.36], [3.13, 4.54, 24.37], [2.01, 2.84, 24.37], [1.52, 1.95, 22.84], [0.85, 3.68, 22.86], [1.82, 5.44, 22.85], [1.28, 4.54, 21.32], [3.06, 4.46, 21.48], [1.97, 2.8, 21.3], [1.59, 1.89, 19.74], [0.8, 3.56, 19.84], [1.66, 5.42, 19.79], [3.95, 5.31, 28.51], [3.26, 7.04, 28.95], [4.2, 8.87, 28.9], [3.48, 8.06, 27.42], [5.25, 7.96, 27.28], [4.18, 6.41, 27.23], [3.66, 5.42, 25.82], [2.99, 7.16, 25.85], [3.97, 8.93, 25.84], [3.46, 8.05, 24.36], [5.25, 8.03, 24.37], [4.13, 6.33, 24.37], [3.61, 5.44, 22.87], [2.98, 7.17, 22.84], [3.95, 8.91, 22.83], [3.49, 8.04, 21.27], [5.26, 8.02, 21.36], [4.08, 6.27, 21.34], [3.46, 5.21, 19.93], [3.05, 7.05, 19.78], [3.98, 8.9, 19.67], [4.28, 0.08, 28.51], [3.59, 1.82, 28.95], [4.52, 3.64, 28.9], [3.81, 2.83, 27.42], [5.58, 2.74, 27.28], [4.51, 1.18, 27.23], [3.98, 0.19, 25.82], [3.32, 1.93, 25.85], [4.3, 3.7, 25.84], [3.79, 2.82, 24.36], [5.58, 2.8, 24.37], [4.46, 1.1, 24.37], [3.97, 0.19, 22.92], [3.29, 1.88, 22.93], [4.28, 3.72, 22.9], [3.74, 2.77, 21.45], [5.52, 2.72, 21.54], [4.5, 1.14, 21.5], [3.88, 0.26, 20.09], [3.35, 1.78, 19.11], [4.16, 3.51, 19.91], [6.4, 3.57, 28.51], [5.71, 5.3, 28.95], [6.64, 7.13, 28.9], [5.92, 6.31, 27.42], [0.69, 6.22, 27.28], [6.63, 4.67, 27.23], [6.1, 3.68, 25.82], [5.44, 5.42, 25.85], [6.41, 7.19, 25.84], [5.91, 6.3, 24.36], [0.68, 6.28, 24.37], [6.57, 4.58, 24.37], [6.07, 3.71, 22.9], [5.4, 5.43, 22.85], [6.4, 7.17, 22.83], [5.88, 6.29, 21.3], [0.67, 6.3, 21.35], [6.52, 4.58, 21.4], [5.98, 3.49, 20.03], [5.26, 5.21, 19.99], [6.44, 7.36, 20.0], [1.51, 7.05, 28.51], [7.82, 8.79, 28.95], [1.75, 10.61, 28.9], [1.03, 9.8, 27.42], [2.81, 9.71, 27.28], [1.74, 8.15, 27.23], [1.21, 7.16, 25.82], [7.56, 8.91, 25.85], [1.52, 10.67, 25.84], [8.03, 9.79, 24.36], [2.8, 9.77, 24.37], [1.68, 8.07, 24.37], [1.18, 7.17, 22.86], [7.53, 8.89, 22.88], [1.54, 10.71, 22.92], [1.07, 9.8, 21.42], [2.86, 9.78, 21.28], [1.71, 8.08, 21.42], [1.26, 7.25, 19.88], [7.57, 8.93, 20.03], [1.51, 10.69, 19.73], [3.62, 10.54, 28.51], [2.93, 12.27, 28.95], [2.41, 0.15, 28.9], [3.15, 13.28, 27.42], [4.92, 13.19, 27.28], [3.85, 11.64, 27.23], [3.33, 10.65, 25.82], [2.66, 12.39, 25.85], [2.18, 0.21, 25.84], [3.14, 13.27, 24.36], [4.92, 13.25, 24.37], [3.8, 11.55, 24.37], [3.31, 10.64, 22.83], [2.66, 12.38, 22.88], [2.18, 0.24, 22.9], [3.16, 13.28, 21.39], [4.92, 13.19, 21.49], [3.78, 11.54, 21.33], [3.29, 10.68, 19.72], [2.65, 12.4, 19.96], [2.17, 0.15, 19.66], [6.07, 8.79, 28.51], [5.38, 10.53, 28.95], [6.31, 12.35, 28.9], [5.6, 11.54, 27.42], [7.37, 11.45, 27.28], [6.3, 9.89, 27.23], [5.77, 8.91, 25.82], [5.11, 10.65, 25.85], [6.08, 12.41, 25.84], [5.58, 11.53, 24.36], [7.36, 11.51, 24.37], [6.24, 9.81, 24.37], [5.74, 8.89, 22.86], [5.09, 10.6, 22.9], [6.09, 12.42, 22.9], [5.55, 11.51, 21.44], [7.33, 11.46, 21.53], [6.29, 9.84, 21.46], [5.75, 9.07, 19.94], [5.11, 10.8, 19.85], [6.08, 12.51, 20.1], [8.19, 12.28, 28.51], [6.03, 0.07, 28.95], [6.97, 1.9, 28.9], [6.25, 1.09, 27.42], [1.02, 0.99, 27.28], [1.41, 13.38, 27.23], [7.89, 12.39, 25.82], [5.77, 0.19, 25.85], [6.74, 1.96, 25.84], [6.24, 1.07, 24.36], [1.01, 1.05, 24.37], [8.36, 13.3, 24.37], [7.87, 12.4, 22.94], [5.74, 0.17, 22.91], [6.75, 2.01, 22.92], [6.3, 1.09, 21.46], [1.07, 1.06, 21.33], [1.4, 13.36, 21.53], [7.91, 12.38, 20.14], [5.68, 0.11, 20.17], [6.8, 1.74, 19.91]], "relaxed_positions_A": [[7.24, 6.13, 6.89], [5.98, 4.01, 7.43], [5.1, 7.08, 7.8], [6.69, 1.54, 7.82], [2.33, 6.42, 8.0], [1.52, 4.01, 7.99], [4.14, 2.6, 8.41], [1.96, 1.72, 8.34], [4.07, 4.85, 9.11], [6.66, 5.98, 9.21], [6.54, 3.35, 9.65], [5.5, 1.27, 9.79], [1.87, 5.29, 9.89], [3.3, 0.55, 9.99], [0.75, 0.68, 10.32], [2.14, 3.05, 10.43], [5.53, 4.92, 11.0], [4.43, 2.83, 11.22], [3.36, 5.51, 11.63], [5.17, 0.17, 11.84], [0.71, 5.13, 11.86], [7.04, 2.57, 12.02], [2.57, 1.16, 12.42], [0.38, 0.34, 12.68], [2.57, 3.47, 13.16], [5.16, 4.66, 13.31], [5.03, 2.0, 13.71], [4.73, 6.93, 13.87], [7.42, 3.97, 13.87], [2.58, 6.09, 14.04], [6.95, 6.26, 14.42], [0.63, 1.74, 14.57], [3.98, 3.55, 15.07], [2.87, 1.45, 15.31], [1.86, 4.19, 15.73], [4.45, 5.83, 15.94], [6.18, 3.78, 15.83], [5.33, 1.25, 16.18], [1.8, 6.87, 16.54], [6.79, 5.85, 16.66], [1.05, 2.1, 17.17], [3.58, 3.13, 17.49], [3.05, 0.49, 17.91], [3.07, 5.41, 17.73], [5.95, 2.8, 17.89], [0.98, 4.56, 18.33], [5.32, 5.09, 18.26], [6.2, 0.51, 18.59], [7.97, 13.1, 6.89], [6.71, 10.98, 7.43], [4.37, 0.11, 7.8], [7.42, 8.51, 7.82], [3.06, 13.39, 8.0], [2.25, 10.98, 7.99], [4.87, 9.57, 8.41], [2.69, 8.69, 8.34], [4.8, 11.83, 9.11], [7.39, 12.95, 9.21], [7.27, 10.32, 9.65], [6.23, 8.24, 9.79], [2.6, 12.26, 9.89], [4.03, 7.52, 9.99], [1.48, 7.65, 10.32], [2.87, 10.02, 10.43], [6.26, 11.89, 11.0], [5.16, 9.8, 11.22], [4.09, 12.48, 11.63], [5.9, 7.14, 11.84], [1.44, 12.1, 11.86], [7.77, 9.54, 12.02], [3.3, 8.13, 12.42], [1.11, 7.31, 12.68], [3.3, 10.44, 13.16], [5.91, 11.64, 13.3], [5.8, 8.97, 13.69], [5.43, 13.89, 13.86], [8.14, 10.94, 13.88], [3.26, 13.05, 14.03], [7.66, 13.24, 14.48], [1.4, 8.71, 14.57], [4.75, 10.51, 15.01], [3.62, 8.43, 15.34], [2.61, 11.11, 15.69], [5.09, 12.73, 15.89], [6.93, 10.77, 15.85], [6.11, 8.19, 16.07], [2.43, 13.72, 16.46], [7.21, 12.99, 16.82], [1.84, 9.05, 17.3], [4.5, 9.97, 17.32], [3.83, 7.71, 18.28], [3.71, 12.18, 17.74], [6.76, 9.76, 17.95], [1.53, 11.55, 18.06], [5.9, 11.92, 18.54], [6.5, 7.4, 18.3], [1.86, 1.83, 28.62], [1.17, 3.56, 29.06], [2.11, 5.39, 29.0], [1.39, 4.58, 27.53], [3.16, 4.48, 27.39], [2.09, 2.93, 27.34], [1.57, 1.94, 25.93], [0.9, 3.68, 25.96], [1.88, 5.45, 25.95], [1.38, 4.56, 24.47], [3.16, 4.54, 24.47], [2.04, 2.84, 24.47], [1.56, 1.96, 22.97], [0.9, 3.69, 22.95], [1.85, 5.45, 22.95], [1.31, 4.58, 21.41], [3.1, 4.48, 21.58], [2.02, 2.86, 21.44], [1.85, 2.03, 19.81], [0.85, 3.61, 19.88], [1.67, 5.46, 19.85], [3.98, 5.31, 28.62], [3.29, 7.05, 29.06], [4.22, 8.87, 29.0], [3.51, 8.06, 27.53], [5.28, 7.97, 27.39], [4.21, 6.41, 27.34], [3.68, 5.43, 25.93], [3.02, 7.17, 25.96], [3.99, 8.93, 25.95], [3.49, 8.05, 24.47], [5.28, 8.03, 24.47], [4.16, 6.33, 24.47], [3.66, 5.45, 22.98], [3.01, 7.17, 22.94], [3.97, 8.92, 22.93], [3.52, 8.02, 21.38], [5.29, 8.04, 21.45], [4.12, 6.26, 21.41], [3.5, 5.19, 20.0], [3.07, 7.06, 19.86], [3.97, 8.92, 19.78], [4.31, 0.08, 28.62], [3.62, 1.82, 29.06], [4.55, 3.64, 29.0], [3.83, 2.83, 27.53], [5.61, 2.74, 27.39], [4.54, 1.19, 27.34], [4.01, 0.2, 25.93], [3.35, 1.94, 25.96], [4.32, 3.7, 25.95], [3.82, 2.82, 24.47], [5.6, 2.8, 24.47], [4.48, 1.1, 24.47], [4.01, 0.19, 23.03], [3.34, 1.88, 23.04], [4.32, 3.73, 23.01], [3.79, 2.77, 21.57], [5.59, 2.74, 21.63], [4.56, 1.14, 21.61], [4.04, 0.28, 20.14], [3.54, 1.81, 19.04], [4.19, 3.48, 20.01], [6.43, 3.57, 28.62], [5.73, 5.31, 29.06], [6.67, 7.13, 29.0], [5.95, 6.32, 27.53], [0.72, 6.23, 27.39], [6.66, 4.67, 27.34], [6.13, 3.68, 25.93], [5.47, 5.42, 25.96], [6.44, 7.19, 25.95], [5.94, 6.31, 24.47], [0.71, 6.29, 24.47], [6.6, 4.59, 24.47], [6.12, 3.72, 23.01], [5.44, 5.43, 22.96], [6.42, 7.18, 22.94], [5.92, 6.29, 21.42], [0.71, 6.32, 21.43], [6.55, 4.57, 21.45], [6.06, 3.43, 20.1], [5.32, 5.18, 20.05], [6.46, 7.36, 20.07], [1.53, 7.05, 28.62], [7.85, 8.79, 29.06], [1.78, 10.61, 29.0], [1.06, 9.8, 27.53], [2.84, 9.71, 27.39], [1.76, 8.16, 27.34], [1.24, 7.17, 25.93], [7.58, 8.91, 25.96], [1.55, 10.67, 25.95], [8.05, 9.79, 24.47], [2.83, 9.77, 24.47], [1.71, 8.07, 24.47], [1.21, 7.18, 22.98], [7.55, 8.88, 23.0], [1.57, 10.71, 23.03], [1.09, 9.8, 21.57], [2.88, 9.77, 21.39], [1.74, 8.09, 21.51], [1.28, 7.28, 19.95], [7.61, 8.97, 20.11], [1.5, 10.64, 19.82], [3.65, 10.54, 28.62], [2.96, 12.28, 29.06], [2.43, 0.16, 29.0], [3.18, 13.29, 27.53], [4.95, 13.2, 27.39], [3.88, 11.64, 27.34], [3.35, 10.65, 25.93], [2.69, 12.39, 25.96], [2.21, 0.22, 25.95], [3.16, 13.28, 24.47], [4.95, 13.26, 24.47], [3.83, 11.56, 24.47], [3.35, 10.67, 22.95], [2.71, 12.39, 22.98], [2.21, 0.25, 23.01], [3.23, 13.32, 21.51], [4.99, 13.23, 21.55], [3.82, 11.56, 21.44], [3.31, 10.71, 19.86], [2.72, 12.47, 19.99], [2.29, 0.2, 19.76], [6.1, 8.8, 28.62], [5.4, 10.53, 29.06], [6.34, 12.36, 29.0], [5.62, 11.55, 27.53], [7.4, 11.45, 27.39], [6.33, 9.9, 27.34], [5.8, 8.91, 25.93], [5.14, 10.65, 25.96], [6.11, 12.42, 25.95], [5.61, 11.54, 24.47], [7.39, 11.51, 24.47], [6.27, 9.82, 24.47], [5.77, 8.9, 22.98], [5.13, 10.62, 22.99], [6.12, 12.42, 23.01], [5.6, 11.52, 21.52], [7.37, 11.44, 21.65], [6.3, 9.84, 21.55], [5.75, 9.09, 20.01], [5.14, 10.81, 19.91], [6.19, 12.5, 20.17], [8.21, 12.28, 28.62], [6.06, 0.08, 29.06], [7.0, 1.9, 29.0], [6.28, 1.09, 27.53], [1.05, 1.0, 27.39], [1.44, 13.38, 27.34], [7.92, 12.4, 25.93], [5.8, 0.2, 25.96], [6.77, 1.96, 25.95], [6.27, 1.08, 24.47], [1.04, 1.06, 24.47], [8.39, 13.3, 24.47], [7.92, 12.42, 23.04], [5.79, 0.19, 22.99], [6.79, 2.01, 23.03], [6.38, 1.11, 21.54], [1.18, 1.11, 21.4], [1.48, 13.37, 21.64], [8.01, 12.33, 20.28], [5.84, 0.07, 20.25], [6.98, 1.75, 19.94]], "largest_force_eV_per_A": 0.061}, "run_times": ["structure search with the learned potential PET-MAD and D3 (264 atoms): 750 s on 16 vCPUs (AMD EPYC).", "r²SCAN+rVV10 relaxation of a slab in our DFT code, 5 runs (96 to 264 atoms): 162 to 2,278 s each on 16 vCPUs (Intel Xeon).", "r²SCAN+rVV10 single point of a slab in our DFT code, 5 runs (96 to 264 atoms): 106 to 661 s each on 16 vCPUs (Intel Xeon)."]}